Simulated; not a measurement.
{"title": "A matched pair for the selective deposition of Mo: MoO₂Br₂, with Hacac as the inhibitor, on TiN(100) and on SiO₂", "precursor": "MoO₂Br₂ [dibromodioxomolybdenum]", "inhibitor": "Hacac [acetylacetone (enol)]", "co-reactant": "H₂ [hydrogen]", "series": ["Selective deposition: each precursor, after Hacac [acetylacetone (enol)], on two surfaces. The first is bare TiN(100), and the second is amorphous SiO₂ with 4.1 OH per nm²", "Selective deposition: MoO₂Br₂ [dibromodioxomolybdenum], after each inhibitor, on two surfaces. The first is bare TiN(100), and the second is amorphous SiO₂ with 4.1 OH per nm²"], "method": "Plane-wave PAW DFT, on periodic slabs. Learned potentials quenched any glass and proposed the poses and paths, and r²SCAN+rVV10 refined the lowest, so it gives the structures, bond lengths and charges. The other functionals' energies are single points on those structures, with hybrids only where the slab has a gap. A lower pose or path may exist, and only a few sorts of first reaction were searched. On a layer those were up to three sorts at what is left of the surface, and one attack on the inhibitor.", "known_errors": "Such calculations failed our test of whether they predict a measured selectivity. A kinetic rule, which we fixed beforehand, turned their energies into a call of growth on one surface, on the other, or with no selectivity. It was right for 22 of 50 published cases (44%), where always saying “no selectivity” is right for 25. Of the 25 selective cases it got 6 and had 3 backwards, and it called 9 of the other 25 selective. Where all the functionals agreed it was right for 19 of 38. On 24 further cases it got 11, as does that same guess. This tests the slabs, the energies and that rule together, and says nothing of any one energy's accuracy. The simpler comparisons of rates that are given here weren't tested themselves, and neither they nor the methods' agreement should be read as a forecast of whether or where a film grows. Each surface is one small, ideal patch, which is taken to stay as it is. A rate is that of the most reactive site that was found, however scarce, so a face with few such sites can seem as reactive as one with many. Steps, grain boundaries, dirt, later reactions, the precursor's decomposition in the gas and the growth of nuclei are left out, so a ratio of first steps' rates isn't a film's selectivity. This method's transition states missed our check against measurements: r²SCAN+rVV10 put 18 of 19, mostly of small molecules on silicon and metals, lower against the gas than experiments do, and was off by 0.38 eV on average (76% of their mean size, or 3.7 decades in a rate at 250 °C), and rev-vdW-DF2 by 0.30 eV (59%). A second check judged r²SCAN+rVV10's mean errors by pass marks that we fixed beforehand. Its measurements are mostly of small molecules, and its desorptions mostly of weakly bound ones, near 200 K. The 55 free-energy barriers to desorption from metals were 22% off, mostly too high, which passes, but is no better than guessing one value for all (rev-vdW-DF2 was 30% off, mostly too low, and misses). Without Au and Ag r²SCAN+rVV10's error is 32%, which would miss. The 31 on bare oxides and graphite were 18% off, which passes (rev-vdW-DF2 was 29% off, and misses). The 20 prefactors of desorption were 1.5 decades off, mostly too high, which only just passes, but is no better than guessing one value for all. The 16 free-energy barriers to a first reaction on metals were 26% off, mostly too low, which misses (rev-vdW-DF2 was 26% off, mostly too low, and misses). The 14 free-energy barriers to a layer's decomposition on metals were 51% off, mostly too high, which misses, and is no better than guessing one value for all (rev-vdW-DF2 was 50% off, and misses). The worst was four times too high, in a perfect layer that left its fragments no free site, and 3 more layers gave no value. The 10 chances that a precursor reacts at a collision were 4.2 decades off, too high in 8, which misses, and is no better than guessing one value for all (rev-vdW-DF2 was 4.0 decades off, too high in 8, and misses). About half of those references are our estimates from the dose that saturates a face, whereas the calculation is for its best site. The 12 chances that H₂ or CH₄ reacts at a collision with a metal were 1.6 decades off, too high in 12, which passes (rev-vdW-DF2 was 1.0 decades off, too high in 10, and passes). The 43 full layers' densities were 27% off, which misses. On metals the outcome was right for 42 of 43 molecules that react on heating, and 18 of 27 that leave whole, which misses. Another 5 of its slowest cases hadn't ended. No rate was checked for a precursor of Mo, Ru or Hf, on a native oxide, or for any precursor on a layer. The SiO₂ slab isn't in its lowest form. The values here count from the slab as it was prepared, unless they say otherwise.", "definitions": "Energies are electronic ones, in eV, with no zero-point term. A binding energy, a top and a reaction energy count from the surface and the molecule apart, and are negative where they lie lower. A reaction's top is its highest saddle, or what stands in for one, and its products may lie higher still. Its barrier is that top above the whole molecule's bound state, as it's given. No barrier was searched between that state and the gas or a path's start, so the desorption barrier is taken as the binding's size. A reaction's values are those of the site where its path was followed, and its product may lie lower at another. A table of the fastest reaction's rates takes each method's own fastest at each temperature. But on a layer each reaction's way in from the gas was followed too, and gives the top where it's the harder step. A layer's loss counts from the intact layer, with any co-reactant apart. It's that of one of the better-held molecules, so a weaker one may go sooner, and the last ones later. A method that has no value for it is given r²SCAN+rVV10's in the fates. Those and the uptakes are a freshly dosed layer's, before any co-reactant. A star marks what is bound to the surface, and ·H a molecule or ligand that has taken up a hydrogen.", "rates": {"about": "Rates are by transition-state theory, from each named method's energies on r²SCAN+rVV10's structures, with a value for each temperature. The spread is the range of the methods' logarithms. rev-vdW-DF2 and optB88-vdW are close kin, so their agreement shows little. Gases are ideal, with their translation, rigid rotation, symmetry number and spin. Calculated vibrations are r²SCAN+rVV10's harmonic ones, of the whole molecule and of the surface's light atoms that it engages. A small imaginary one counts as real, and any under 50 cm⁻¹ is raised to that. Vibrations from the clean face are r²SCAN+rVV10's harmonic ones for the same sort of state without the inhibitor, so they leave out any entropy that crowding takes. Estimated vibrations come from a rule of ours, which turns a gas's rigid motions into soft vibrations and is fitted to calculated ones, so their prefactors are only typical ones. On 919 calculated states, most of them outside that fit, it misses the free energy's thermal part by 12% on average (about 13-fold in a rate at 280 °C), and by far more with bulky ligands, so it's shifted to match a like calculated state where there is one. Every site is taken to cover 0.2 nm², to match the calculated one, to ignore its neighbours and to trap each molecule that strikes it while it's empty. Desorption follows from that by detailed balance. “At once” marks a constant over kT/h, about 10¹³ s⁻¹, where this theory fails and no spread is given. A reaction's rate is how fast an unreacted site is converted for good, if that were its only reaction. A product can fall back until its by-product leaves, or until a further step uses it up, which is assumed to take a second. Only the time that a site spends unreacted is counted, so a rate can exceed that step's. A layer's group that leaves as a molecule counts as lost only once it's in the gas. An H atom that splits off an arriving molecule on a metal is assumed not to return. The rate includes the wait for a molecule, so it can't exceed the collisions, and methods that all reach that limit may still differ on the barrier. Tunnelling, other conformers and a weakly bound molecule's free gliding are left out, so the spread isn't the whole error. These are single steps on an ideal face, and not rates of growth.", "celsius": [250, 400, 550], "pressures_Pa": {"inhibitor": 100, "co-reactant": 100}}, "surfaces": {"TiN(100)": {"is": "bare TiN(100)", "work_function_eV": {"r²SCAN+rVV10": 2.79}}, "SiO₂": {"is": "amorphous SiO₂ with 4.1 OH per nm²", "note": "This is one patch of 1.5 nm² of one glass, whose sites differ from each other and from other patches'. It has strained small rings, and hollows about 5 Å deep.", "slab's_band_edges_from_the_vacuum_eV": {"r²SCAN+rVV10": {"highest_filled": -8.15, "lowest_empty": -1.93}, "HSE06-D3(BJ)": {"highest_filled": -9.09, "lowest_empty": -1.75}}}}, "precursor_on_the_clean_surfaces": {"TiN(100)": {"cell": "1.16 nm², 104 atoms before the gas, 3×3 k-points and 540 eV", "whole_molecule": {"held_by": "2 bonds between its O and the face's Ti, 1 bond between its Mo and the face's N and 2 bonds between its Br and the face's Ti", "shortest_distances_Å": {"its O to the face's Ti": 1.9, "its Mo to the face's N": 2.03, "its Br to the face's Ti": 2.62}, "its_most_stretched_bond": "Mo–Br, by 12%", "bader_charge_of_the_bound_molecule_e": -1.55, "binding_energy_eV": {"r²SCAN+rVV10": -4.87, "rev-vdW-DF2": -4.15, "optB88-vdW": -4.35, "spread": "0.72 eV (15%)"}, "vibrations": "calculated", "desorption": {"log10_prefactor_per_second_at_400_C": 18.5, "log10_rate_constant_per_second": {"r²SCAN+rVV10": [-27.2, -17.0, -10.6], "rev-vdW-DF2": [-20.3, -11.6, -6.2], "optB88-vdW": [-22.2, -13.1, -7.4], "spread": [6.9, 4.4]}}}, "fastest_reaction_by_r²SCAN+rVV10_at_400_C": {"equation": "MoO₂Br₂ → MoO₂Br* + Br*", "doubts": ["Some of these results are doubtful; see the notes after them."], "sort": "scission of its Mo–Br bond", "lengths_at_its_top_Å": {"Mo–Br, parting": 4.06}, "bader_charge_of_the_gas's_atoms_at_its_end_e": -1.63, "reaction_energy_eV": {"r²SCAN+rVV10": -4.33, "rev-vdW-DF2": -3.59, "optB88-vdW": -3.83, "spread": "0.74 eV (17%)"}, "vibrations": "calculated", "log10_prefactor_per_second_at_400_C": 12.6, "notes_on_the_results": {"doubts": ["By r²SCAN+rVV10 at 400 °C its product mostly falls back, so its rate rests on the assumed further step, and would be higher if that is quicker."]}}}, "SiO₂": {"whole_molecule": {"held_by": "2 hydrogen bonds between its O and the face's H", "shortest_distances_Å": {"its O to the face's H": 1.87}, "bader_charge_of_the_bound_molecule_e": 0.04, "binding_energy_eV": {"rev-vdW-DF2": -0.82, "optB88-vdW": -1.07, "HSE06-D3(BJ)": -1.15, "ωB97M-V": -0.86}, "vibrations": "calculated", "desorption": {"log10_prefactor_per_second_at_400_C": 17.6, "log10_rate_constant_per_second": {"r²SCAN+rVV10": [10.3, 11.9, 12.9], "rev-vdW-DF2": [10.9, 12.4, "at once"], "optB88-vdW": [8.6, 10.6, 11.8], "HSE06-D3(BJ)": [7.8, 11.4], "ωB97M-V": [10.6, 12.1, 13.1]}}}, "fastest_reaction_by_r²SCAN+rVV10_at_400_C": {"equation": "O–H* + MoO₂Br₂ → O–MoO₂Br* + HBr", "sort": "exchange of its Br with the face's O–H", "lengths_at_its_top_Å": {"O–H, parting": 1.15, "H–Br, forming": 1.75, "Mo–O, forming": 2.05}, "reaction_energy_with_the_by_product_in_the_gas_eV": {"r²SCAN+rVV10": 0.16, "rev-vdW-DF2": 0.26, "optB88-vdW": 0.13, "HSE06-D3(BJ)": 0.12, "ωB97M-V": 0.05, "spread": "0.21 eV (131%)"}, "desorption_barrier_of_the_by_product_eV": {"r²SCAN+rVV10": 0.38, "rev-vdW-DF2": 0.34, "optB88-vdW": 0.39, "HSE06-D3(BJ)": 0.4, "ωB97M-V": 0.32, "spread": "0.08 eV (21%)"}, "vibrations": "calculated", "log10_prefactor_per_second_at_400_C": 12.6}, "other_reactions": [{"equation": "O–H* + MoO₂Br₂ → O–MoOBr₂(OH)*", "r²SCAN+rVV10": {"reaction_energy_eV": -0.39}, "notes_on_the_results": {"doubts": ["At 400 °C its product mostly falls back."]}}]}}, "inhibitor_on_the_clean_surfaces": {"TiN(100)": {"cell": "1.16 nm², 104 atoms before the gas, 3×3 k-points and 540 eV", "whole_molecule": {"held_by": "2 bonds between its O and the face's Ti and 1 bond between its C and the face's Ti", "shortest_distances_Å": {"its O to the face's Ti": 1.99, "its C to the face's Ti": 2.27}, "its_most_stretched_bond": "C–O, by 14%", "bader_charge_of_the_bound_molecule_e": -1.17, "binding_energy_eV": {"r²SCAN+rVV10": -2.19, "rev-vdW-DF2": -1.7, "optB88-vdW": -1.95, "spread": "0.49 eV (22%)"}, "vibrations": "calculated", "desorption": {"log10_prefactor_per_second_at_400_C": 19.6, "log10_rate_constant_per_second": {"r²SCAN+rVV10": [-0.6, 4.0, 6.8], "rev-vdW-DF2": [4.1, 7.6, 9.7], "optB88-vdW": [1.8, 5.8, 8.3], "spread": [4.7, 3.6, 2.9]}}}, "fastest_reaction_by_r²SCAN+rVV10_at_400_C": {"equation": "Hacac → acac* + H*, by O–H scission, with the H going to the face's N", "doubts": ["Some of these results are doubtful; see the notes after them."], "sort": "scission of its O–H bond at the face's N", "lengths_at_its_top_Å": {"O–H, parting": 1.14, "H–N, forming": 1.37}, "bader_charge_of_the_gas's_atoms_at_its_end_e": -0.5, "vibrations": "calculated", "log10_prefactor_per_second_at_400_C": 14.4, "notes_on_the_results": {"doubts": ["By r²SCAN+rVV10 at 400 °C its H could return within a second, so its rate holds only if that H is carried off."]}}, "other_reactions": [{"equation": "Hacac → C₅H₇O₂* + H*, by C–H scission, with the H going to the face's N", "notes_on_the_results": {"doubts": ["At 400 °C its product mostly falls back."]}}]}, "SiO₂": {"whole_molecule": {"held_by": "1 hydrogen bond between its O and the face's H", "shortest_distances_Å": {"its O to the face's H": 1.67}, "bader_charge_of_the_bound_molecule_e": 0.05, "binding_energy_eV": {"r²SCAN+rVV10": -1.15, "rev-vdW-DF2": -1.07, "optB88-vdW": -1.32, "HSE06-D3(BJ)": -1.18, "ωB97M-V": -1.15, "spread": "0.25 eV (22%)"}, "vibrations": "calculated", "desorption": {"log10_prefactor_per_second_at_400_C": 17.9, "log10_rate_constant_per_second": {"r²SCAN+rVV10": [7.9, 10.2, 11.5], "rev-vdW-DF2": [8.7, 10.8, 12.1], "optB88-vdW": [6.3, 8.9], "HSE06-D3(BJ)": [7.6, 9.9, 11.4], "ωB97M-V": [7.9, 10.2, 11.6]}}}, "fastest_reaction_by_r²SCAN+rVV10_at_400_C": {"equation": "OH* + Hacac → acac* + H₂O", "doubts": ["Some of these results are doubtful; see the notes after them."], "sort": "condensation of its O–H with the face's O–H group", "lengths_at_its_top_Å": {"O–H, parting": 1.37, "Si–O, parting": 1.82, "H–O, forming": 1.07, "Si–O, forming": 1.77}, "desorption_barrier_of_the_by_product_eV": {"r²SCAN+rVV10": 0.53, "rev-vdW-DF2": 0.36, "optB88-vdW": 0.45, "HSE06-D3(BJ)": 0.33, "ωB97M-V": 0.49, "spread": "0.20 eV (38%)"}, "vibrations": "calculated", "log10_prefactor_per_second_at_400_C": 11.8, "notes_on_the_results": {"doubts": ["A stretch of its way has no located saddle, and a higher one may lie there."]}}, "other_reactions": [{"equation": "Hacac → acac* + H*, by O–H scission, opening one of the face's Si–O bonds", "notes_on_the_results": {"doubts": ["At 400 °C its product mostly falls back."]}}]}}, "inhibitor_layers": {"TiN(100)": {"form": "a layer of C₅H₇O₂ from Hacac, held by O–Ti bonds (Hacac → C₅H₇O₂* + ½ H₂)", "doubts": ["Some of these results are doubtful; see the notes after them."], "molecules_in_the_cell": 6, "molecules_per_nm2": 3.4, "height_Å": 5.0, "bonds_to_the_face": {"O–Ti": {"for_each_molecule": 2.0, "mean_Å": 1.98}}, "share_of_the_face_hidden_from_above": 0.95, "widest_opening_from_above_Å": 0.7, "widest_opening_with_one_missing_Å": 2.2, "energy_of_adding_the_first_eV": {"r²SCAN+rVV10": -2.22, "rev-vdW-DF2": -1.87, "optB88-vdW": -2.12, "spread": "0.35 eV (16%)"}, "loss_by_H₂": {"equation": "C₅H₇O₂* + H₂ → Hacac + H*", "reaction_energy_with_the_by_product_in_the_gas_eV": {"r²SCAN+rVV10": 2.23, "rev-vdW-DF2": 1.91, "optB88-vdW": 2.25, "spread": "0.34 eV (15%)"}, "vibrations": "calculated", "log10_rate_per_molecule_per_second": {"r²SCAN+rVV10": [-11.6, -6.8, -4.0], "rev-vdW-DF2": [-9.2, -6.4, -4.7], "optB88-vdW": [-11.8, -7.1, -4.7], "spread": [2.6, 0.7, 0.7]}}, "notes_on_the_results": {"doubts": ["The program warned of the cell with 3 molecules (density in vacuum).", "The program warned of the cell with 4 molecules (density in vacuum).", "The program warned of the cell with 5 molecules (density in vacuum).", "The program warned of the cell with 7 molecules (density in vacuum).", "The program warned of the layer with a hole (density in vacuum)."]}}, "SiO₂": {"doubts": ["Some of these results are doubtful; see the notes after them."], "molecules_in_the_cell": 1, "molecules_per_nm2": 0.7, "height_Å": 4.3, "bonds_to_the_face": {"O–Si": {"for_each_molecule": 2.0, "mean_Å": 1.82}}, "hydrogen_bonds": {"the face's O–H to its O": {"for_each_molecule": 1.0, "mean_Å": 1.97}}, "share_of_the_face_hidden_from_above": 0.24, "widest_opening_from_above_Å": 8.0, "face's_protons_left_in_the_cell": {"O–H": 7}, "energy_of_adding_the_first_eV": {"r²SCAN+rVV10": -1.19, "rev-vdW-DF2": -1.0, "optB88-vdW": -1.19, "HSE06-D3(BJ)": -1.16, "ωB97M-V": -1.25, "spread": "0.25 eV (21%)"}, "notes_on_the_results": {"doubts": ["By r²SCAN+rVV10 this form wouldn't be taken up in 100 s at 100 Pa and then stay for a second, between 100 and 300 °C, so the layer may not form.", "The layer that we call full hides 24% of the face, not counting the face's own groups, and has an opening 8.0 Å wide. One more molecule can be added, and only our criterion on its energy stops the layer there."]}}}, "precursor_on_a_full_layer": {"TiN(100)": {"cell": "1.78 nm², with 244 atoms in the slab and its layer, 2×2 k-points and a cutoff of 540 eV", "doubts": ["Some of these results are doubtful; see the notes after them."], "not_searched": ["The products of an attack at the O that anchors the inhibitor, with a ligand going to the face's Ti didn't keep their bonds as DFT relaxed them."], "whole_molecule": {"held_by": "the charge that it has traded with the surface, with no bond or hydrogen bond, going by distances", "shortest_distances_Å": {"its O to an inhibitor's H": 2.27}, "height_of_its_Mo_above_the_undisturbed_layer's_highest_heavy_atom_Å": 2.8, "bader_charge_of_the_bound_molecule_e": -0.69, "binding_energy_eV": {"r²SCAN+rVV10": -1.16, "rev-vdW-DF2": -0.92, "optB88-vdW": -1.11, "spread": "0.24 eV (21%)"}, "vibrations": "estimated", "desorption": {"log10_prefactor_per_second_at_400_C": 17.0, "log10_rate_constant_per_second": {"r²SCAN+rVV10": [7.2, 9.4, 10.7], "rev-vdW-DF2": [9.5, 11.2, 12.2], "optB88-vdW": [7.6, 9.7, 11.0], "spread": [2.3, 1.8, 1.5]}}}, "notes_on_the_results": {"doubts": ["The bound precursor is partly or wholly an ion, with no bond to the face or the layer. Such ions repel, so this binding holds only for about one to a cell, and doesn't show that they would fill the sites. No hybrid checked that transfer of charge, which semilocal functionals tend to overstate."]}}, "SiO₂": "It wasn't calculated, since this layer isn't shown to stay at any of these temperatures, by any of the methods."}, "precursor_on_a_layer_with_one_molecule_missing": {"TiN(100)": {"cell": "1.78 nm², with 230 atoms in the slab and its layer, 2×2 k-points and a cutoff of 540 eV", "doubts": ["Some of these results are doubtful; see the notes after them."], "not_searched": ["No further reaction was searched, since in the learned potential the precursor reacts freely with the face itself."], "whole_molecule": {"held_by": "the charge that it has traded with the surface, with no bond or hydrogen bond, going by distances", "shortest_distances_Å": {"its Mo to an inhibitor's H": 2.98}, "height_of_its_Mo_above_the_undisturbed_layer's_highest_heavy_atom_Å": 1.6, "bader_charge_of_the_bound_molecule_e": -0.73, "binding_energy_eV": {"r²SCAN+rVV10": -1.18, "rev-vdW-DF2": -0.87, "optB88-vdW": -1.12, "spread": "0.31 eV (26%)"}, "vibrations": "estimated", "desorption": {"log10_prefactor_per_second_at_400_C": 17.0, "log10_rate_constant_per_second": {"r²SCAN+rVV10": [7.0, 9.3, 10.6], "rev-vdW-DF2": [9.9, 11.5, 12.5], "optB88-vdW": [7.6, 9.7, 11.0], "spread": [2.9, 2.2, 1.9]}}}, "notes_on_the_results": {"doubts": ["The bound precursor is partly or wholly an ion, with no bond to the face or the layer. Such ions repel, so this binding holds only for about one to a cell, and doesn't show that they would fill the sites. No hybrid checked that transfer of charge, which semilocal functionals tend to overstate."]}}, "SiO₂": "It wasn't calculated, since this layer isn't shown to stay at any of these temperatures, by any of the methods."}, "comparison": {"about": "These are calculated steps on ideal slabs, and no forecast of whether or where a film grows, even where the methods agree. A rule that we built on such steps called 22 of 50 published cases of selective deposition rightly (44%), where always saying “no selectivity” gets 25. What follows comes from the same states as the rates above. The precursor's uptake is how often an empty site gains it for at least a second. Where the bound molecule stays that long, every collision is assumed to count, less any that a calculated saddle before that state turns back. Otherwise it's the collisions times the chance of its likeliest reaction that leaves its central atom there. It has a range where a product can fall back or carry that atom off, or where the whole molecule, if it ignored its neighbours, would fill most sites but leaves within a second, as the further step that uses that state up takes a second or no time. Where r²SCAN+rVV10 has a by-product leave within that second, its calculated exit is the further step, and gives no range. By our own criterion the inhibitor stays where a lone molecule takes the layer's form within 100 s at 100 Pa, and then can't return to the gas within a second. A form that loses an H to a metal, or an acidic one to a bare metallic nitride's N or a metal's adsorbed O (whose hop to the metal is assumed), stays instead unless it's over 0.2 eV uphill in free energy, with that H adsorbed or gone as H₂ at 0.1 Pa, and always where we lack the H's energy. The layer is then taken to be complete, unless heat removes one of its molecules, or takes one over the top of a scission on a metal (other than a β hydrogen's), within a second, which may only thin it, and the precursor then has no rate. Nor has it where a form that wouldn't last crosses such a top, or loses one of two fragments other than H, sooner than it returns to the gas. Otherwise, where no form stays the surface is taken to be clean, though a few molecules may still break there, and where only another form does, whose layer wasn't calculated, the precursor has no rate. A layer is full by our own cut-off on what a further molecule gains, and a missing molecule's site is as it was before the inhibitor came. Further bonds, cross-links and reactions of a molecule's leftover ligands are left out, and only a few sorts of loss were searched. A form that has given off a by-product is assumed not to return, though on a hydroxylated oxide it might, by taking a neighbouring OH's proton.", "the_inhibitor's_fate": {"TiN(100)": {"note": "These leave out its decomposition, which has no calculated rate.", "r²SCAN+rVV10": ["stays unless it decomposes", "stays unless it decomposes", "stays unless it decomposes"], "rev-vdW-DF2": ["stays unless it decomposes", "stays unless it decomposes", "stays unless it decomposes"], "optB88-vdW": ["stays unless it decomposes", "stays unless it decomposes", "stays unless it decomposes"]}, "SiO₂": {"r²SCAN+rVV10": ["doesn't stay", "doesn't stay", "doesn't stay"], "rev-vdW-DF2": ["doesn't stay", "doesn't stay", "doesn't stay"], "optB88-vdW": ["doesn't stay", "doesn't stay", "doesn't stay"], "HSE06-D3(BJ)": ["doesn't stay", "doesn't stay", "doesn't stay"], "ωB97M-V": ["reacts too slowly to stay", "doesn't stay", "doesn't stay"]}}, "log10_of_the_precursor's_uptake_on_TiN(100)_over_that_on_SiO₂": {"without the inhibitor": {"r²SCAN+rVV10": ["2.2 to 4.6", "2.8 to 4.7", "3.2 to 4.7"], "rev-vdW-DF2": ["3.4 to 6.5", "3.8 to 6.2", "4.0 to 6.0"], "optB88-vdW": ["2.3 to 5.2", "2.9 to 5.1", "3.2 to 5.1"], "spread": [1.9, 1.5, 1.3]}}, "at_400_C": {"the inhibitor": "By r²SCAN+rVV10, on TiN(100) the inhibitor stays unless it decomposes, and on SiO₂ it doesn't stay. On TiN(100) the layer's form lasts only if the H that it loses is carried off. On TiN(100) no rate is given for the layer's loss by heat. On SiO₂ the inhibitor would react in about 10^3.0 s, so a longer dose or a slightly lower barrier would leave some of it.", "without the inhibitor": "By r²SCAN+rVV10, on TiN(100) the precursor binds by 4.9 eV and stays, and is assumed to be taken up at every collision, which is an upper limit, as any barrier on its way in is left out. On SiO₂ the precursor is taken up by reacting (O–H* + MoO₂Br₂ → O–MoO₂Br* + HBr), at about 10^-1 s⁻¹, or at about 10^1 s⁻¹ if the product of another path (O–H* + MoO₂Br₂ → O–MoOBr₂(OH)*), which can fall back, is used up at once. Its calculated uptake is at least tenfold faster on TiN(100) by all 3 methods."}}, "run_times": {"about": "Measured hours of all the calculations that this pair draws on, most of which other records share. A card is a GPU.", "programs": ["dft", "dft", "PET-MAD-S 1.6.0", "dft-python", "simple-dftd3 1.7"], "r²SCAN+rVV10": {"core_hours": 1618.48}, "rev-vdW-DF2": {"core_hours": 128.22}, "optB88-vdW": {"core_hours": 147.48}, "HSE06-D3(BJ)": {"core_hours": 0.28, "card_hours": 0.1}, "ωB97M-V": {"core_hours": 0.68, "card_hours": 0.2}, "searches, and other runs": {"core_hours": 593.52, "card_hours": 0.25}}}